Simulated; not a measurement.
{"series": "Ta on In's site in InP, at each charge, as a scatterer of heat", "what_changes": "the charge", "about": "These values are gathered from the members' own records, and the series may have further members that aren't given here. A pair of members is compared in the methods that have both. The methods disagree on it if two put it in opposite orders, each by more than any stated margin, and it's otherwise too close to tell if one is within that margin. Signs are counted likewise. A percentage is null where the mean size is within the margin. Agreement between methods doesn't show that they're right.", "quantities": [{"quantity": "the thermal resistivity that 1e20 defects per cm³ add at 300 K, in m K/kW", "methods_and_checks": ["Each value is from VASP's force constants in that method, our T-matrix for one defect, and phono3py's Boltzmann equation, with our own sum over the three lowest branches. HSE06 and PBEsol take part of their force constants from r²SCAN, so the three aren't independent. Scattering by free carriers is left out, and for dopants that give them the measured added resistivity is typically four times r²SCAN's. For other impurities r²SCAN's is typically off by a factor of 1.6, either way. Both missed our pass mark of 1.5. Defects nearly always lower the conductivity, so the tally of signs says little here."], "members": [{"member": "a charge of +2", "r²SCAN": 24.5, "HSE06": 25.7, "PBEsol": 29.4}, {"member": "a charge of 0", "r²SCAN": 8.51, "HSE06": 8.06, "PBEsol": 13.7}], "agreement": {"all methods": {"on_each_member's_sign": {"agree": 2, "disagree": 0}, "on_each_pair's_order": {"agree": 1, "disagree": 0}}, "HSE06 against r²SCAN": {"on_each_member's_sign": {"agree": 2, "disagree": 0}, "on_each_pair's_order": {"agree": 1, "disagree": 0}, "mean_difference": 0.375, "mean_absolute_difference_as_percent_of_the_mean_size": 5.0, "mean_absolute_difference_in_changes_between_members_as_percent_of_their_mean_size": 10.3}, "PBEsol against r²SCAN": {"on_each_member's_sign": {"agree": 2, "disagree": 0}, "on_each_pair's_order": {"agree": 1, "disagree": 0}, "mean_difference": 5.04, "mean_absolute_difference_as_percent_of_the_mean_size": 30.6, "mean_absolute_difference_in_changes_between_members_as_percent_of_their_mean_size": 1.8}}}, {"quantity": "the fall in the conductivity, as a mean over directions, at 300 K with 1e20 defects per cm³, in per cent", "methods_and_checks": ["Each value is from VASP's force constants in that method, our T-matrix for one defect, and phono3py's Boltzmann equation, with our own sum over the three lowest branches. HSE06 and PBEsol take part of their force constants from r²SCAN, so the three aren't independent. Scattering by free carriers is left out, and for dopants that give them the measured added resistivity is typically four times r²SCAN's. For other impurities r²SCAN's is typically off by a factor of 1.6, either way. Both missed our pass mark of 1.5. Defects nearly always lower the conductivity, so the tally of signs says little here."], "members": [{"member": "a charge of +2", "r²SCAN": 60.9, "HSE06": 64.3, "PBEsol": 60.6}, {"member": "a charge of 0", "r²SCAN": 35.0, "HSE06": 36.1, "PBEsol": 41.7}], "agreement": {"margin": 1.0, "all methods": {"on_each_member's_sign": {"agree": 2, "disagree": 0}, "on_each_pair's_order": {"agree": 1, "disagree": 0}}, "HSE06 against r²SCAN": {"on_each_member's_sign": {"agree": 2, "disagree": 0}, "on_each_pair's_order": {"agree": 1, "disagree": 0}, "mean_difference": 2.25, "mean_absolute_difference_as_percent_of_the_mean_size": 4.7, "mean_absolute_difference_in_changes_between_members_as_percent_of_their_mean_size": 8.9}, "PBEsol against r²SCAN": {"on_each_member's_sign": {"agree": 2, "disagree": 0}, "on_each_pair's_order": {"agree": 1, "disagree": 0}, "mean_difference": 3.2, "mean_absolute_difference_as_percent_of_the_mean_size": 7.3, "mean_absolute_difference_in_changes_between_members_as_percent_of_their_mean_size": 27.0}}}, {"quantity": "the guest's mean stiffness against being moved alone, as a change in per cent from that of the atom that it replaces", "methods_and_checks": ["Each value is from VASP's force constants in that method, our T-matrix for one defect, and phono3py's Boltzmann equation, with our own sum over the three lowest branches. HSE06 and PBEsol take part of their force constants from r²SCAN, so the three aren't independent. Scattering by free carriers is left out, and for dopants that give them the measured added resistivity is typically four times r²SCAN's. For other impurities r²SCAN's is typically off by a factor of 1.6, either way. Both missed our pass mark of 1.5."], "members": [{"member": "a charge of +2", "r²SCAN": 99.0, "HSE06": 96.0, "PBEsol": 102.0}, {"member": "a charge of 0", "r²SCAN": 71.0, "HSE06": 64.0, "PBEsol": 82.0}], "agreement": {"margin": 2.0, "all methods": {"on_each_member's_sign": {"agree": 2, "disagree": 0}, "on_each_pair's_order": {"agree": 1, "disagree": 0}}, "HSE06 against r²SCAN": {"on_each_member's_sign": {"agree": 2, "disagree": 0}, "on_each_pair's_order": {"agree": 1, "disagree": 0}, "mean_difference": -5.0, "mean_absolute_difference_as_percent_of_the_mean_size": 5.9, "mean_absolute_difference_in_changes_between_members_as_percent_of_their_mean_size": 14.3}, "PBEsol against r²SCAN": {"on_each_member's_sign": {"agree": 2, "disagree": 0}, "on_each_pair's_order": {"agree": 1, "disagree": 0}, "mean_difference": 7.0, "mean_absolute_difference_as_percent_of_the_mean_size": 8.2, "mean_absolute_difference_in_changes_between_members_as_percent_of_their_mean_size": 28.6}}}]}